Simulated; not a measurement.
{"material": "amorphous Zr₄₂Te₅₈ oxide", "nominal_atomic_percent": {"O": 66.67, "Te": 19.33, "Zr": 14.0}, "how_its_cells_were_made": "The learned potential PET-MAD-S 1.6 cooled 6 melts of about 100 atoms (starting temperature 3300 to 3800 K) at 73 to 83 K/ps, with its pressure corrected to DFT's, to 45% of their starting temperature, and then to 300 K in a few ps. VASP, in r²SCAN+rVV10 without spin, then relaxed each glass's atoms and volume at 0 K. Springs kept the hot anions from pairing. So fast a quench leaves more disorder than a real glass has, and the composition may really crystallise or unmix.", "cell": "Number 4 of 6. One cell's values scatter about the glass's.", "atoms_in_the_cell": {"O": 66, "Te": 19, "Zr": 14}, "structure": {"method": "A learned potential's quench, last relaxed in r²SCAN+rVV10 by our DFT code.", "cubic_cell_side_angstrom": 11.433, "positions_angstrom": {"O": [[7.21, 0.6, 7.95], [2.45, 8.1, 7.12], [2.42, 10.09, 1.36], [6.98, 7.29, 5.01], [6.18, 0.2, 5.12], [8.39, 1.72, 4.28], [9.16, 10.9, 0.01], [11.09, 8.7, 10.85], [0.02, 8.69, 8.31], [8.37, 4.6, 6.59], [1.04, 5.99, 9.05], [4.84, 5.37, 10.2], [4.49, 6.18, 4.96], [7.07, 5.09, 11.25], [1.25, 10.49, 3.58], [2.72, 11.38, 5.52], [6.91, 4.52, 4.56], [10.81, 9.84, 1.79], [9.7, 4.78, 10.4], [0.17, 4.34, 5.4], [2.75, 1.3, 3.0], [5.59, 1.4, 2.82], [9.6, 6.91, 0.59], [1.59, 10.57, 7.86], [8.89, 7.96, 9.75], [5.04, 10.64, 1.21], [11.23, 1.6, 5.89], [6.62, 0.47, 10.52], [4.27, 10.24, 7.56], [2.97, 3.72, 9.82], [1.98, 3.61, 0.95], [9.16, 6.09, 4.15], [11.1, 3.57, 8.01], [0.67, 5.89, 0.18], [0.17, 7.19, 6.07], [5.48, 8.18, 3.02], [10.33, 1.54, 10.42], [2.98, 8.63, 4.15], [9.13, 2.14, 7.95], [6.47, 2.92, 0.78], [10.7, 3.52, 1.18], [4.83, 1.4, 7.23], [7.05, 8.85, 0.4], [1.95, 9.89, 10.29], [4.25, 1.59, 0.68], [5.28, 4.03, 6.69], [8.6, 8.44, 2.78], [7.35, 7.14, 7.71], [7.61, 11.11, 2.51], [4.58, 2.64, 4.73], [8.61, 1.78, 1.04], [1.53, 1.85, 8.57], [2.42, 4.06, 3.95], [6.94, 4.94, 8.72], [4.94, 6.44, 7.84], [10.07, 5.97, 8.21], [2.45, 5.15, 7.05], [9.4, 10.53, 8.81], [4.65, 9.77, 10.33], [3.73, 0.56, 9.4], [8.4, 4.32, 2.44], [6.83, 9.46, 8.72], [3.37, 7.44, 9.76], [7.92, 2.92, 10.01], [1.66, 1.21, 11.21], [2.29, 2.58, 6.11]], "Te": [[1.02, 2.8, 4.71], [7.62, 6.91, 3.24], [11.02, 1.65, 7.75], [0.63, 4.74, 1.63], [6.17, 6.65, 9.31], [1.04, 9.14, 2.22], [10.24, 0.85, 0.75], [4.15, 2.51, 2.42], [0.11, 10.13, 9.65], [6.03, 3.68, 10.42], [4.73, 8.08, 4.75], [0.87, 8.88, 6.51], [3.16, 10.9, 3.8], [1.39, 2.91, 10.4], [5.22, 8.86, 0.61], [7.92, 11.38, 4.35], [5.99, 2.15, 5.91], [8.49, 8.82, 8.12], [8.76, 4.17, 4.32]], "Zr": [[8.4, 0.81, 9.51], [3.29, 11.42, 11.28], [10.65, 6.58, 10.16], [3.14, 9.13, 8.79], [8.62, 3.89, 0.54], [9.15, 8.75, 0.73], [0.33, 5.47, 7.15], [2.88, 0.76, 7.42], [5.63, 11.17, 8.72], [6.63, 5.61, 6.41], [9.01, 4.17, 8.51], [6.57, 0.84, 1.15], [3.58, 4.4, 5.57], [3.09, 5.66, 8.97]]}}, "density": {"method": "The volume that VASP's r²SCAN+rVV10 gave after the learned potential's quench.", "known_error": "It was 4% from the measured density (root mean square) in 45 oxide glasses and dense films.", "g_per_cm3": 5.29}, "thermal_conductivity": {"method": "Calculated by the harmonic theory of Allen and Feldman, in r²SCAN+rVV10 without spin, by our plane-wave PAW DFT code. That relaxed the cell's atoms again at its volume, to 0.003 eV/Å, and found its force constants by perturbation theory, at 500 eV and Γ. They were interpolated to 4×4×4 wavevectors, with the long-ranged forces of the Born charges. A mode's diffusivity sums its couplings to the others by the heat flux, and we gave that sum's delta function a Gaussian's standard deviation of 1 meV, which is four spacings of the lower half of the modes. The modes have Bose–Einstein statistics, and the structure is frozen at every temperature. Anharmonicity, the long free paths of sound waves, any electrons' heat and a film's interfaces are left out.", "known_error": "It usually reads low, and it failed its check on films. For about 55 bulk oxide glasses at room temperature, it gave a median 0.8 of the measured value, and 0.65 to 1.1 for eight in ten. About a quarter of those were measured as diffusivities, which we multiplied by our own heat capacities. For 19 oxide and nitride films the median was 0.8 too, but that range was 0.5 to 1.6, and it predicted the changes between one laboratory's films no better than assuming none. In–Zn and In–Ga–Zn oxides read 0.45 to 0.75, and no oxide of Hf or Zr could be checked. Other temperatures are nearly unchecked, and the cold values can be much lower still, as Si₃N₄'s was at 100 K.", "at_300_k_w_per_m_k": 0.584, "along_x_y_and_z_at_300_k_w_per_m_k": [0.631, 0.595, 0.526], "by_temperature_w_per_m_k": {"100 K": 0.311, "150 K": 0.415, "200 K": 0.49, "250 K": 0.545, "300 K": 0.584, "400 K": 0.633, "500 K": 0.661, "600 K": 0.678}}, "dielectric_response": {"method": "Perturbation theory in r²SCAN+rVV10 by our DFT code, on a shifted 2×2×2 mesh, with the ions' part from the harmonic modes at Γ. One soft mode can dominate that part in a cell.", "known_error": "These weren't themselves checked against measurements. In 356 oxide cells both constants were a median 2% above those of a method in VASP, whose static constant erred by about 25% against measured oxides. That one was 1.6 to 1.8 times too high for five of nine films with much La or Zr, and only 0.4 to 0.6 of the four highest measured constants, those of Nb₂O₅, SrTa₂O₆, LaLuO₃ and a bismuth borate.", "electronic_dielectric_constant": 4.32, "static_dielectric_constant": 18.7, "mean_born_charges_e": {"O": -2.26, "Te": 4.03, "Zr": 5.19}}, "run_times": ["r²SCAN+rVV10 relaxation, perturbation theory with a field and Allen–Feldman sums in our DFT code (99 atoms): 767 s on 16 vCPUs (AMD EPYC)."]}